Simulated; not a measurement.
{"formula": "Pd3RhTe8", "space_group": "C2/m", "property": "plasma frequency and Fermi velocity", "method": {"name": "r²SCAN+rVV10", "program": "The DFT code and BoltzTraP2 26.3.1", "known_error": "In our tests on 28 metals, its plasma frequencies missed the measured ones by 13% in the median and were mostly too high, most of all in the magnets Fe and FeSn, at 1.7 and 2.6 times the measured."}, "notes": ["BoltzTraP2 interpolated the bands from 4008 irreducible k-points. The sums over the Fermi surface are at 300 K, without spin–orbit coupling. The plasma frequency is Drude's, unscreened. All electrons are taken to have one mean free path λ, which isn't calculated. Correlations that make electrons heavier are left out."], "values": {"plasma_frequency_eV": 3.79, "rms_fermi_velocity_1e5_m_per_s": 6.48, "resistivity_times_mean_free_path_1e-16_ohm_m2": 24.6, "lowest_plasma_frequency_eV": 3.17, "highest_plasma_frequency_eV": 4.24, "resistivity_times_mean_free_path_along_best_axis_1e-16_ohm_m2": 20.9, "resistivity_times_mean_free_path_along_worst_axis_1e-16_ohm_m2": 32.3}, "structure": {"cell": {"a": 10.423, "b": 8.062, "c": 8.729, "beta": 126.95}, "sites": [["Pd", "2a", 0, 0, 0], ["Pd", "4f", 0.25, 0.25, 0.5], ["Rh", "2b", 0, 0.5, 0], ["Te", "4i", 0.2081, 0, 0.6707], ["Te", "4i", 0.2973, 0, 0.3338], ["Te", "8j", 0.0514, 0.2553, 0.8399]], "relaxed_in": "r²SCAN+rVV10", "starting_structure": "a calculated one from the Alexandria database"}, "ground_state": {"method": "r²SCAN+rVV10", "program": "dft", "energy_above_hull_meV_per_atom": 1, "magnetic_order": "none"}, "notes_on_the_results": {"notes": ["The plasma frequency is 4.24 eV along b, 3.88 at 16° from the normal to the ab plane and 3.17 at 16° from a, with a root mean square of 3.79. On their own k-mesh, these sums have 0.32 states per eV and atom at the Fermi level.", "The resistivity times λ is 20.9 × 10⁻¹⁶ Ω m² along b, 23.0 at 8° from the normal to the ab plane and 32.3 at 8° from a, with a harmonic mean of 24.6."]}, "run_times": {"this_property": ["r²SCAN+rVV10 single point with band energies, 13 runs (12 atoms, 160 k-points): from 15 s (bands at 88 k-points) to 57 s (bands at 1,002 k-points) on 16 vCPUs (AMD EPYC), summing to 8.4 min.", "BoltzTraP2, band interpolation and Boltzmann transport, 4 runs (12 atoms, 9 bands): from 8 s (88 irreducible k-points) to 14 s (1,433 irreducible k-points) on 4 vCPUs (AMD EPYC), summing to 41 s.", "BoltzTraP2, band interpolation and Boltzmann transport (12 atoms, 9 bands, 4,008 irreducible k-points): 49 s on 32 vCPUs (AMD EPYC).", "Together these used 2.7 vCPU-hours."]}}